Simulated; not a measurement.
{"formula": "LaHfRh", "space_group": "P4/nmm", "property": "optical response and colour of a metal", "method": {"name": "r²SCAN", "program": "dft", "known_error": "In our tests on 21 metals, its reflectance near 633 nm missed the measured one by 4 percentage points in the median, but by 19 to 28 in copper, TiN and AuAl₂, and in an earlier test by 38 in VN."}, "notes": ["The spectrum is that of independent particles, without local fields or spin–orbit coupling. The free electrons' damping isn't calculated, but taken as 0.1 eV. The transitions between bands are smeared by 0.1 eV, and their lifetimes, which would smooth peaks and dips, are left out.", "A reflectance is a flat surface's at normal incidence, and the colour is that of its mirror reflection in daylight. They and ε are means over polarisations. The film is free-standing and has that mean ε, and the sunlight is AM1.5G. The sphere is far smaller than the wavelength, and a value for a range is a mean over photon energy. The dip is the lowest clear local minimum from 390 to 750 nm, and its place is only rough.", "r²SCAN misplaces the f levels of La, so the transitions from or to them are unreliable.", "The lowest plasmon is taken as the first energy at which ε₁ rises through zero with an ε₂ under 2, or under 5 if that zero is sharp. The strongest peak of energy loss can lie far higher. Over 8 eV ε₁ often grazes zero, so the plasmon can be many eV wide, and another zero could have counted. Its energy hasn't been tested against measurement."], "values": {"unscreened_plasma_energy_of_free_electrons_eV": 4.45, "least_unscreened_plasma_energy_over_polarisations_eV": 4.07, "polarisation_of_plasmon_and_onset": "along c", "lowest_plasmon_eV": 12.32, "interband_onset_eV": null, "reflectance_percent": {"450 nm": 51, "550 nm": 46, "633 nm": 52, "650 nm": 52}, "permittivity_at_633_nm": {"ε1": 0.99, "ε2": 18}, "dip_in_reflectance": {"wavelength_nm": 550, "reflectance_percent": 46}, "interband_ε2": {"0.5 eV": 36, "0.75 eV": 19, "1 eV": 14, "1.25 eV": 17, "1.5 eV": 21, "2 eV": 17, "3 eV": 15, "5 eV": 9.6}, "colour_CIELAB": {"L*": 75, "a*": 3, "b*": -2, "C*": 4}, "sunlight_absorbed_by_an_opaque_piece_percent": 46, "daylight_through_a_10_nm_film_percent": 28, "width_of_hyperbolic_range_eV": 0.0, "absorption_of_a_small_sphere_in_water_um2_per_um3": {"400 to 700 nm": 14, "700 to 1350 nm": 6.5}, "mean_interband_ε2_from_800_to_2500_nm": 19}, "structure": {"origin_choice": 2, "cell": {"a": 4.665, "c": 6.696}, "sites": [["La", "2c", 0.25, 0.25, 0.3821], ["Hf", "2a", 0.75, 0.25, 0], ["Rh", "2c", 0.25, 0.25, 0.805]], "relaxed_in": "r²SCAN", "starting_structure": "a calculated one from the Open Quantum Materials Database"}, "ground_state": {"method": "r²SCAN", "program": "dft", "energy_above_hull_meV_per_atom": 0, "magnetic_order": "none"}, "notes_on_the_results": {"notes": ["The free electrons' plasma energy is 4.45 eV (4.1 across c and 5.1 along c). The plasmon is given for light polarised along c, where the crystal conducts best. That polarisation's ε₁ first rises through zero at 1.24 eV, but with an ε₂ of 19 that is too damped to count as a plasmon. The lowest zero that is sharp, or has little loss, is the plasmon at 12.32 eV.", "Up to 8 eV, the mean ε₂ of the transitions between bands has a local peak of 22 at 1.6 eV. For light polarised along c, the ε₂ of the transitions between bands is already over 1 at 0.3 eV, the lowest energy that is looked at, so no onset is given. A clear window, in which it stays under 1 just above the plasmon, is looked for only where the plasmon lies under 5 eV.", "At 633 nm, by axis, ε is 4.3 + 18i across c and −5.7 + 18i along c. Depending on the polarisation, it reflects 48% across c and 59% along c, a contrast of 11 points.", "The absorption of a small sphere of it in water has no strong, clear peak between 0.5 and 5 eV, but rises to 55 μm² per μm³ by 5 eV. The sphere's plasmon needs ε₁ near −3.5 and a small ε₂.", "From 1.53 eV to 2.81 eV, ε₁ is negative for one polarisation and positive for another, and that is the widest of several such stretches. But to count as hyperbolic it has to be larger in size than ε₂ in both, and no such range is 0.05 eV wide. Within that stretch it comes nearest at 1.80 eV, where ε is 5.6 + 18i across c and −7.3 + 22i along c."]}, "run_times": {"this_property": ["r²SCAN single point with independent-particle optics (6 atoms, 392 k-points, 85 empty bands, k·p interpolation between the k-points): 12 min on 4 vCPUs (AMD EPYC)."]}}